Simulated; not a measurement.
{"formula": "ZnPd2AuO6", "space_group": "Cmmm", "property": "band gap", "method": {"name": "HSE06, without phonons or spin–orbit coupling", "program": "dft", "known_error": "In our tests HSE06 left no gap in two magnets that are measured to have one of about 1 eV or more."}, "notes": ["The calculation keeps the crystal's symmetry, so it could miss a gap that needs orbitals or charges to order, or atoms to pair.", "Spin–orbit coupling, which is left out, can open a gap in a partly filled 4d or 5d shell.", "The remaining notes are on the crystal's structure and ground state.", "Without a U, r²SCAN can turn an insulating oxide or halide with moments into a metal.", "r²SCAN can give a metal moments that are too large, or that the real one lacks, and can choose the wrong order."], "structure": {"cell": {"a": 7.051, "b": 9.952, "c": 3.253}, "sites": [["Zn", "2a", 0, 0, 0], ["Pd", "4f", 0.25, 0.25, 0.5], ["Au", "2b", 0.5, 0, 0], ["O", "4j", 0, 0.1481, 0.5], ["O", "8p", 0.2091, 0.3706, 0]], "relaxed_in": "r²SCAN", "starting_structure": "a calculated one, made by putting other elements into a structure from the Materials Project or the Crystallography Open Database and relaxing it with the learned potential PET-OMat"}, "values": {"band_gap_eV": 0.0, "sizes_of_the_largest_moments_within_atomic_spheres_μB": {"Pd": 0.31}}, "ground_state": {"method": "r²SCAN", "program": "dft", "energy_above_hull_meV_per_atom": 34, "band_gap_eV": 0.0, "band_gap_with_spin_orbit_eV": 0.0, "magnetic_order": "antiferromagnetic"}, "run_times": {"this_property": ["HSE06 single point with band energies, 2 runs (20 atoms, 72 k-points, bands at 10 k-points, spin-polarised): 80 to 91 s each on 16 vCPUs (AMD EPYC).", "PBEsol+U single point, 6 runs (20 atoms, 12 k-points, spin-polarised): 9 to 16 s each on 4 vCPUs (AMD EPYC), summing to 79 s.", "PBEsol+U search for the lowest filling of the orbitals (20 atoms, 12 k-points, spin-polarised, light settings): 13 s on 4 vCPUs (AMD EPYC).", "Together these used 52 vCPU-minutes."]}}